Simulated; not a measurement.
{"step": "MoCl5* + BH2* → MoCl4* + BH2Cl*", "face": "Mo(111)", "about": "Part of a network of reactions for the thermal atomic layer deposition of Mo on itself. The slab was cut from the crystal at rev-vdW-DF2's lattice (a = 3.149 Å), and is 9.7 Å thick, with its lowest 50% of atoms held. In rev-vdW-DF2 its surface energy is 8% above that of the lowest face that was tried, (110). In rev-vdW-DF2's tests of this slab with Cl, CO and an adatom, a finer k-mesh than the energies' moved an energy of adsorption by up to 0.03 eV (1.5%), a wider cell (where the site was the same) by 0.010 eV (0.6%), and more held layers by 0.06 eV (3.7%), where the percentages are of those energies' mean size.", "method": "Plane-wave PAW DFT in our DFT code. rev-vdW-DF2 made the structures and vibrations, from starts that learned potentials proposed, and r²SCAN+rVV10, optB88-vdW and RPBE are single points on those structures. optB88-vdW is close kin to rev-vdW-DF2, so their agreement shows little, and RPBE has no dispersion, so it binds large fragments too weakly. A star marks what is adsorbed. Each fragment is alone in its cell on a clean face, where a film that grows is crowded and rough. Energies are electronic, with no zero-point energy unless they say so. The slab is Mo84, with its lowest 42 atoms held, in a cell of 1.20 nm² by 27.5 Å, with a dipole correction. Its k-mesh is 2×2 shifted for structures and 3×3 shifted for energies, which are extrapolated from a Gaussian smearing of 0.2 eV. Each energy had a search for lower electronic states. rev-vdW-DF2's also tested for a magnet, and the other methods have spin only where it found one. Reactants and products are each at their lowest found, and apart, from runs that aren't among those timed here. For a metal complex that any cycle doses, a whole silane, H2, O2, O3 and N2O, that is only among the forms in which it lands from the gas.", "search": "The learned potential PET-MAD began 36 scans and 80 guesses with the bonds half made, and refined the lowest.", "known_errors": ["Against 9 binding energies of H, O and small molecules on Ru, Rh and Ir, derived from measurements, the mean absolute error was 0.33 eV (29% of the mean size) in rev-vdW-DF2, 0.49 (43%) in r²SCAN+rVV10, 0.33 (29%) in optB88-vdW and 0.29 (25%) in RPBE. In rev-vdW-DF2, all of them were too strong. RPBE's error is mostly that of NH₃ and two alkanes, which it binds too weakly or not at all. In rev-vdW-DF2, 7 differences between them of over 0.2 eV (0.61 on average) were 25% off, and 100% had the right sign. So rev-vdW-DF2 missed our pass mark (0.2 eV and 25%, with differences under 50% off and 85% right in sign). Trends between faces are barely tested. No measured case had a halogen, a precursor or a large ligand, or was on Mo or a compound.", "In all 26 whole reactions that were checked against tabulated enthalpies (of metal halides, carbonyls and RuO₄), all four methods put the way from the gaseous precursor to the film too far uphill, by a mean 1.6 to 1.9 eV a molecule (47% to 57% of the mean size). Their spread doesn't show this error, and how it's shared among the steps is unknown.", "A random 162 steps were searched again on PET-MAD alone, about three times as hard and from another seed. In rev-vdW-DF2 its top was over 0.1 eV lower (about 14% of a typical barrier) in 24, and that much higher in 11. Only 10 of the lower ones were converged saddles that lead to the products, and those were at most 0.5 eV lower.", "As a test of the program alone, VASP made r²SCAN+rVV10 single points on the same structures for 1099 steps of smaller fragments without spin. Its barriers differed from our DFT code's by a mean 0.004 eV (0.6% of their mean size), and by at most 0.03."], "outcome": "Its barrier is unknown, which doesn't show that the step is slow. The search with the potential found no path from these reactants to these products.", "reaction_energy_eV": {"rev-vdW-DF2": 0.5, "r²SCAN+rVV10": 0.62, "optB88-vdW": 0.29, "RPBE": 0.34, "range": "0.33 eV, 75% of their mean size (0.33 eV without RPBE)", "signs": "agree"}, "run_times": ["a search for a fragment's poses with the learned potential PET-MAD (90 atoms): 854 s on 16 vCPUs (Intel Xeon).", "a search for a step's saddles with the learned potential PET-MAD (93 atoms): 2,688 s on 16 vCPUs (Intel Xeon)."]}